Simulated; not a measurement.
{"formula": "Pb5V3O12F", "space_group": "P6_3/m", "property": "orbital make-up of the electronic states", "method": {"name": "r²SCAN, with Löwdin's projections of the states", "program": "our DFT code", "known_error": "In our tests on 61 crystals, our DFT code and VASP agreed within 0.05 eV on a centre and 1 point on a share nine times in ten, but another choice of orbitals often changes a share by 10 to 60% of itself, and typically moves a centre by 0.1 eV, or by 0.3 for an early metal's d and 0.7 for a metal's p."}, "notes": ["Our DFT code projects the states on free atoms' orbitals, made orthogonal by Löwdin's method, and our own script averages over energy, so counts and shares are approximate.", "A shell's centre is the mean energy of the middle 80% of its filled states, over all its element's atoms, and its marks are the means around their 10% and 90% points. Its count includes its share of the bonds, so a formally empty shell has one too.", "What a shell has below the lowest energy that is counted, as in the 2s bands of N, O and F, is left out, so its count can be short.", "Energies are from the valence-band top, and states are counted down to −12 eV, or −17 for Pb 6s. A shell may have gaps between its marks, so its centre is a mean and needn't be a level. Weight in a distant band can pull a mark far out, and the centre too.", "The shares of the highest filled and the lowest empty state are means over any states that are degenerate with them. Those within 0.3 eV can differ, since a flatter band nearby can outweigh that state.", "The rest of the states lies in shells that aren't named, such as most elements' outer s, or in no orbital, as between the atoms. Most metals' empty p shells aren't projected on, so their neighbours' counts and shares take in part of that weight.", "These states are calculated without spin–orbit coupling, which would split Pb 6p.", "The remaining notes are on the crystal's structure and ground state.", "In our tests on thirteen oxides of pentavalent V, the gap in r²SCAN was from 13% narrower than the measured one to 30% wider, and more often wider.", "With spin–orbit coupling a gap in r²SCAN is usually too narrow, so it needn't be nearer the real one than the gap without."], "caution": "The crystal's structure or ground state is in some doubt; see the notes after the results.", "values": {"filled_shells": {"Pb 6s": {"electrons_per_atom": 1.9, "centre_eV": -5.22, "lower_mark_eV": -6.9, "upper_mark_eV": -0.6}, "Pb 6p": {"electrons_per_atom": 0.8, "centre_eV": -3.32, "lower_mark_eV": -4.2, "upper_mark_eV": -1.5}, "V 3d": {"electrons_per_atom": 3.0, "centre_eV": -3.33, "lower_mark_eV": -4.6, "upper_mark_eV": -1.7}, "O 2p": {"electrons_per_atom": 4.8, "centre_eV": -2.42, "lower_mark_eV": -4.4, "upper_mark_eV": -0.9}, "F 2p": {"electrons_per_atom": 5.6, "centre_eV": -2.9, "lower_mark_eV": -4.5, "upper_mark_eV": -1.4}}, "shares_within_0.3_eV_of_the_valence_band_top_percent": {"O 2p": 66, "Pb 6s": 23, "V 3d": 4, "F 2p": 3, "Pb 6p": 2, "the rest": 2}, "shares_within_0.3_eV_of_the_conduction_band_bottom_percent": {"V 3d": 65, "Pb 6p": 16, "O 2p": 15, "the rest": 2}, "shares_of_the_highest_filled_state_percent": {"O 2p": 69, "Pb 6s": 23, "Pb 6p": 3, "V 3d": 3, "the rest": 2}, "shares_of_the_lowest_empty_state_percent": {"V 3d": 64, "Pb 6p": 23, "O 2p": 11, "the rest": 2}}, "structure": {"cell": {"a": 10.194, "c": 7.431}, "sites": [["Pb", "4f", "1/3", "2/3", 0.0091], ["Pb", "6h", 0.2487, 0.0088, 0.25], ["V", "6h", 0.4024, 0.3753, 0.25], ["O", "6h", 0.1662, 0.6724, 0.25], ["O", "6h", 0.5229, 0.1202, 0.25], ["O", "12i", 0.0882, 0.3455, 0.568], ["F", "2a", 0, 0, 0.25]], "relaxed_in": "r²SCAN", "starting_structure": "a calculated one from the Materials Cloud three-dimensional crystals database, as copied in the data set Massive Atomic Diversity"}, "ground_state": {"method": "r²SCAN", "program": "our DFT code", "energy_above_hull_meV_per_atom": 0, "magnetic_order": "none"}, "notes_on_the_results": {"notes": ["The remaining notes are on the crystal's structure and ground state.", "The ground state's band edges weren't searched for again with spin–orbit coupling, so its gap with that may be too wide."]}, "run_times": {"this_property": ["Our DFT code, r²SCAN single point with density of states (42 atoms, 36 k-points, 392-point k-mesh for the density of states): 74 s on 16 vCPUs (AMD EPYC)."]}}